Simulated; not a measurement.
{"what": "Modifying a surface, as before an etch: added HCl, on bare rutile GeO₂(110)", "coverage": "9 HCl molecules in the cell, which is 8.4 per nm², or 3/2 for each (1×1) cell of the unreconstructed face", "series": "The coverage changes, through 1, 2, 3, 4, 6 and 9 in the cell.", "method": "Plane-wave PAW DFT in our DFT code, with a smooth cutoff centred on 570 eV, a Γ-centred 2×2 mesh, a dipole correction, and Gaussian smearing of 0.02 eV, extrapolated to zero. Slabs and gases were relaxed in r²SCAN+rVV10. RPBE, rev-vdW-DF2 and HSE06 are single points on the r²SCAN+rVV10 structures and lattice, and of those only rev-vdW-DF2 has dispersion. The cell keeps the untreated lattice, so a modified layer can be strained. Energies have no zero-point, thermal or spin–orbit terms, and none is a barrier. Each slab's energy had a search for lower electronic states, spin-polarised ones included (a lighter one in HSE06). Each gas is the lowest of a few shapes, in each functional's own lowest spin, which needn't be the measured ground state.", "starting_surface": "Ge₄₈O₉₆, over 107.1 Å². The slab was cut from the bulk crystal, with 4 trilayers, of which the lowest 2 are held. Its back is bare and relaxed. Binding on this face changes with the number of layers. On the bare slab, split water is bound about 0.1 eV (7%) more weakly than with five or six.", "search": "Basin hopping with short anneals, on the learned potentials PET-MAD-XS and PET-MAD-S (1.6), which have no spin, tried 20,789 structures, with the added atoms on the surface, in its bonds and beneath it. From the lowest, 400 more were tried on another learned potential. The lowest structures with other added elements were also tried here, first on a learned potential. The surface's own atoms could move, but none was added or lost. A structure didn't count if a molecule had come off (but for a hydride that hydrogen bonds hold), if two like added atoms had bonded, if one lay among the held atoms, or if it stood over 6 Å above the starting top. DFT calculated 20 of them and relaxed 13, with PET-MAD-S choosing the optimiser's steps. The lowest in this cell needn't be the real surface's form, nor one that it can reach.", "known_errors": "This surface's values haven't been checked against measurements. On elemental metals, r²SCAN+rVV10 overbound 14 measured adatoms by a mean 12% of their bonds (0.41 eV), and RPBE erred by 5%. Against nine measured enthalpies of reactions among main-group gases, the bare electronic energies were off by a mean 2% (0.16 eV) in r²SCAN+rVV10, 8% in RPBE, 5% in rev-vdW-DF2 and 2% in HSE06. Against four of tungsten's fluorides, which also lack spin–orbit coupling, r²SCAN+rVV10 overbound by a mean 7% (0.9 eV). Removal energies haven't been checked against measurements, and aren't etch rates. They can jump by several eV between coverages, with how well the hole heals. Of about 1,600 whose remaining atoms another calculation also reached, a fifth were over 10% lower with the rest in its lowest known form. RPBE's removal energies can be far below the others'. In one test each on Si, TiN and HfO₂, relaxing the slabs in RPBE at its own volume raised them by 1, 5 and 19% (up to 0.65 eV), which closed under a fifth of that difference. A second search, twice as hard and from another seed, ended over 0.05 eV a cell above or below the first in 3 of 78 plain overlayers, and in 33 of 76 rebuilt layers. Those 33 differed by a median 3% of the mean reaction energy (0.04 eV), and four by over 10%. On the same structures and one k-point, VASP differed from our DFT code by a mean 0.7% in both 173 reaction energies (0.01 eV) and 100 removal energies (0.03 eV).", "lowest_structure_in_r²SCAN+rVV10": "The added atoms lie on the surface, and break none of its back bonds. Still whole: 3 of the 9 HCl.", "reaction_energies_eV (negative is downhill)": [{"reaction": "HCl(g) → HCl(surface, split or whole)", "mean_from_the_starting_surface": {"r²SCAN+rVV10": -0.96, "RPBE": -0.21, "rev-vdW-DF2": -0.8, "HSE06": -0.65}, "methods_on_its_sign": "they agree", "mean_from_6_to_9_in_the_cell": {"r²SCAN+rVV10": -0.38, "RPBE": 0.12, "rev-vdW-DF2": -0.31, "HSE06": -0.13}}], "taking_off_an_atom": {"about": "The energy to take one atom of the surface into the gas, alone or with ligands from within 5 Å. PET-MAD-S ranked up to 12 unlike atoms that have enough within that reach, mostly with only their own and the nearest others, and DFT relaxed what the easiest of those left behind. That had no further search, so each value is an upper bound on its reaction's energy in this cell. A lone atom was taken from a modified site. Bonds and moves are net changes, since a like atom can drop into the hole. Only these products were tried.", "from_this_surface": [{"leaves_as": "GeCl₄(g)", "its_unpaired_electrons_in_r²SCAN+rVV10": 0, "energy_eV": {"r²SCAN+rVV10": 1.25, "RPBE": -2.1, "rev-vdW-DF2": 0.62, "HSE06": -0.21}, "methods_on_the_sign": "they disagree, though the two with dispersion agree", "bonds_cut": {"Ge–O": 6, "Ge–Cl": 2, "Cl–H": 1}, "net_bonds_gained_by_the_rest": {"O–H": 1}, "its_ligands": "It had none of its 4 ligands, and took 4 from other atoms.", "atoms_tried": 5, "largest_move_of_the_rest_Å": 3.14}, {"leaves_as": "H₂O(g)", "its_unpaired_electrons_in_r²SCAN+rVV10": 0, "energy_eV": {"r²SCAN+rVV10": 1.14, "RPBE": 0.81, "rev-vdW-DF2": 1.02, "HSE06": 0.94}, "methods_on_the_sign": "they agree", "bonds_cut": {"Ge–O": 2, "Cl–H": 1}, "net_bonds_gained_by_the_rest": {"Ge–Cl": 2}, "its_ligands": "It had 1 of its 2 ligands, and took 1 from other atoms.", "atoms_tried": 12, "largest_move_of_the_rest_Å": 2.67}]}, "the_modified_layer": {"about": "All in r²SCAN+rVV10, as means over each group. For the surface's own atoms, two numbers are the values before and after the modification. Bonds are judged by distance. A back bond joins two of the starting surface's atoms, other than H and terminal groups, and counts as broken once it's 25% longer or another atom has gone into it. ICOHP (more negative for a stronger covalent bond, and not a bond energy) and the bond order ICOBI come from our DFT code's own, still provisional projection, and compare only between bonds of the same elements. Bader's charges are left out where their basins are in doubt. Löwdin's depend on the projection, and show only trends.", "added_atoms": [{"atoms": "5 Cl, bonded to 1 Ge", "height_over_those_Å": 2.21, "Bader_charge_e": -0.56, "Löwdin_charge_e": -0.27, "Cl–Ge": {"length_Å": 2.229, "range_Å": [2.18, 2.26], "ICOHP_eV": -5.81, "ICOBI": 0.72}}, {"atoms": "3 Cl, bonded to 1 H", "height_over_those_Å": 0.23, "Bader_charge_e": -0.39, "Löwdin_charge_e": -0.19, "Cl–H": {"length_Å": 1.334, "range_Å": [1.3, 1.36], "ICOHP_eV": -7.08, "ICOBI": 0.79}}, {"atoms": "1 Cl, held by hydrogen bonds alone", "Bader_charge_e": -0.61, "Löwdin_charge_e": -0.39}, {"atoms": "6 H, bonded to 1 O", "height_over_those_Å": 0.79, "Bader_charge_e": 0.64, "Löwdin_charge_e": 0.38, "H–O": {"length_Å": 1.009, "range_Å": [0.99, 1.06], "ICOHP_eV": -8.37, "ICOBI": 0.66}}, {"atoms": "3 H, bonded to 1 Cl", "height_over_those_Å": -0.23, "Bader_charge_e": 0.37, "Löwdin_charge_e": 0.24, "H–Cl": {"length_Å": 1.334, "range_Å": [1.3, 1.36], "ICOHP_eV": -7.08, "ICOBI": 0.79}}], "lowest_and_highest_added_atom_over_the_starting_top_Å": [0.54, 2.91], "mean_distance_to_the_nearest_like_added_atom_Å": {"H": 2.6, "Cl": 3.18}, "the_surface's_atoms": [{"atoms": "5 Ge, bonded to 1 Cl of the added atoms", "rise_Å": 0.24, "Bader_charge_e": [2.53, 2.48], "change_of_Löwdin_charge_e": -0.17, "back_bonds_an_atom": {"before": 5.0, "kept": 5.0}, "kept_back_bonds": {"to": "O", "length_Å": [1.852, 1.91], "ICOHP_eV": [-6.25, -5.36], "ICOBI": [0.613, 0.502]}}, {"atoms": "6 O, bonded to 1 H of the added atoms", "rise_Å": -0.05, "Bader_charge_e": [-1.23, -1.27], "change_of_Löwdin_charge_e": 0.09, "back_bonds_an_atom": {"before": 2.0, "kept": 2.0}, "kept_back_bonds": {"to": "Ge", "length_Å": [1.787, 1.891], "ICOHP_eV": [-7.64, -5.61], "ICOBI": [0.73, 0.516]}}], "broken_back_bonds_in_the_cell": 0, "held_by_hydrogen_bonds_alone": {"HCl": 3, "Cl⁻": 1}}, "levels_eV": {"about": "The edges are the highest filled and lowest empty levels on the mesh, from the vacuum over the top face. The whole slab's are often states of its untreated back, so the upper half's take only levels with a third or more of their weight above about the starting slab's middle, and can jump by 1 eV or more as a level crosses that share. They are a thin slab's, which may be surface states, and aren't the bulk's ionisation energy or electron affinity.", "edges": {"r²SCAN+rVV10": {"before": {"whole_slab": [-8.27, -5.98], "upper_half": [-8.28, -5.98]}, "after": {"whole_slab": [-7.1, -6.19], "upper_half": [-7.1, -5.47]}}, "HSE06": {"before": {"whole_slab": [-9.12, -5.65], "upper_half": [-9.13, -5.65]}, "after": {"whole_slab": [-7.75, -5.87], "upper_half": [-7.75, -5.13]}}}, "rise_of_the_vacuum_level_over_the_held_atoms'_potential": {"r²SCAN+rVV10": 0.35, "RPBE": 0.45, "rev-vdW-DF2": 0.3, "HSE06": 0.36}}, "other_structures": {"others_that_r²SCAN+rVV10_relaxed_to_within_0.01_to_0.2_eV_a_cell": 8, "some_with_other_sites_or_bonds (which needn't be the next lowest)": [{"r²SCAN+rVV10_energy_above_this_one_eV_a_cell": 0.66, "added_atoms": "9 Cl bonded to 1 Ge; 9 H bonded to 1 O. Broken bonds of the surface's own: 15. New ones: 3."}]}, "structure": {"about": "Relaxed in r²SCAN+rVV10, in Cartesian Å, and without its 102 deepest atoms.", "cell": [[10.619, 0.0, 0.0], [3.333, 10.083, 0.0], [0.0, 0.0, 31.0]], "added": ["Cl 3.96 2.41 16.84", "Cl 11.74 8.43 16.82", "Cl 6.87 4.89 16.82", "H 8.17 5.25 16.78", "H 11.01 7.29 16.77", "Cl 10.01 5.70 16.39", "H 4.95 1.84 16.23", "Cl 6.62 0.87 14.93", "Cl 5.07 7.45 14.92", "Cl 7.36 9.40 14.92", "Cl 9.21 2.56 14.92", "Cl 2.65 5.51 14.91", "H 11.64 8.43 14.87", "H 6.92 5.05 14.86", "H 9.57 6.34 14.81", "H 4.16 3.94 14.53", "H 2.79 1.05 14.50", "H 10.17 0.70 14.47"], "others": ["O 10.62 0.02 13.90", "O 2.32 1.68 13.89", "O 4.64 3.35 13.89", "O 9.27 6.76 13.88", "O 11.64 8.37 13.86", "O 7.00 5.02 13.86", "Ge 5.15 7.54 12.74", "Ge 6.49 0.84 12.72", "Ge 2.81 5.86 12.70", "Ge 7.48 9.24 12.69", "Ge 8.83 2.53 12.69", "Ge 8.14 5.91 12.67", "Ge 10.44 7.56 12.67", "O 9.31 4.36 12.66", "O 6.95 2.68 12.65", "Ge 12.79 9.23 12.65", "O 11.53 5.97 12.65", "Ge 5.82 4.20 12.65", "O 3.25 7.69 12.64", "O 9.35 9.10 12.64", "O 7.03 7.42 12.63", "Ge 1.18 0.82 12.63", "Ge 3.50 2.50 12.63", "O 4.61 1.01 12.62", "O 5.58 9.38 12.61", "O 8.38 0.70 12.61", "O 4.69 5.70 12.60", "O 2.33 4.00 12.57", "O 10.74 2.40 12.57", "Ge 11.13 4.19 12.37", "O 11.62 8.38 11.48", "O 7.00 5.03 11.48", "O 9.31 6.71 11.46", "O 3.34 10.07 11.46", "O 4.66 3.35 11.46", "O 2.34 1.66 11.44", "O 5.15 7.56 10.76", "O 6.47 0.84 10.75", "O 7.48 9.25 10.75", "O 2.81 5.87 10.73", "O 8.81 2.54 10.73", "O 11.11 4.21 10.60"]}, "run_times": ["r²SCAN+rVV10 relaxation of the starting surface in our DFT code, with other functionals' single points (144 atoms): 1,311 s on 16 vCPUs (Intel Xeon).", "r²SCAN+rVV10 relaxations of a gas in our DFT code, with other functionals' single points, 3 runs (2 to 5 atoms): 81 to 800 s each on 8 vCPUs (AMD EPYC).", "relaxations with the treatment undone, on the learned potential PET-MAD-S (1.6): 52 s on 16 vCPUs (Intel Xeon).", "HSE06 single points in our DFT code, from r²SCAN+rVV10's states, 2 runs (144 to 157 atoms): 51 to 111 s each on one H100.", "basin hopping on the learned potentials PET-MAD-XS and PET-MAD-S (1.6), 2 runs (162 atoms): 6,541 to 8,663 s each on 16 vCPUs (AMD EPYC).", "random changes to structures, with no calculation, 2 runs: 9 to 17 s each on 4 vCPUs (AMD EPYC, Intel Xeon).", "relaxations with a learned potential, and not DFT, 3 runs (162 atoms): 3 to 43 s each on one shared H100.", "r²SCAN+rVV10 relaxations of a coverage's candidates in our DFT code, with other functionals' single points (162 atoms): 3,858 s on 16 vCPUs (AMD EPYC).", "r²SCAN+rVV10 relaxations of the surfaces that products leave behind, in our DFT code, with other functionals' single points (159 atoms): 4,492 s on 16 vCPUs (Intel Xeon Platinum 8488C)."]}